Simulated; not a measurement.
{"formula": "Ba2BiUSe6", "space_group": "P2_1/c", "property": "magnetic ground state among collinear orders", "method": {"name": "r²SCAN+rVV10", "program": "dft", "known_error": "On compounds of Ce, Yb and the actinides in our tests, it told rightly whether a magnet has a net moment or is an antiferromagnet in 29 of 41, and gave moments to 30 of 43 that have no magnetic order. Its competing phases and elements may have used any of our builds. Put on one zero, their energies agreed within 0.13 meV per atom in nine of ten, but about one magnetic run in fifty ended in another state."}, "notes": ["The moments are spins alone, and a site's is that within a sphere whose radius is about 0.4 of its atom's shortest bond.", "A label such as Se1 counts that element's sites, in the structure's order.", "The values with spin–orbit coupling rest on a further run, with no atom moved and the spins started along c. All the others leave it out. A small change in an actinide's spin doesn't show that the coupling matters little.", "A partly filled 5f shell has several states in r²SCAN, and a calculation can end in one that is up to 0.1 eV per atom above the lowest, with another gap and another ranking of the magnetic orders.", "The moments on uranium are the spins alone, without the orbital moment, which opposes the spin and is usually as large or larger. The real moments on uranium, and their order, may be quite different, or they may vanish.", "r²SCAN puts the filled 5f levels of uranium too high and the empty ones too low, so the real gap may be much wider than r²SCAN's.", "With spin–orbit coupling a gap in r²SCAN+rVV10 is usually too narrow, so it needn't be nearer the real one than the gap without."], "caution": "Some of these results are doubtful; see the notes after them.", "structure": {"cell": {"a": 7.348, "b": 7.891, "c": 12.972, "beta": 124.03}, "sites": [["Ba", "4e", 0.2202, 0.0844, 0.7492], ["Bi", "2a", 0, 0, 0], ["U", "2d", 0.5, 0, 0.5], ["Se", "4e", 0.1454, 0.185, 0.4521], ["Se", "4e", 0.2713, 0.7006, 0.4489], ["Se", "4e", 0.3581, 0.0198, 0.2567]], "relaxed_in": "r²SCAN+rVV10", "starting_structure": "a calculated one from the Alexandria database"}, "values": {"magnetic_order": "antiferromagnetic", "kind_of_order_is_decided_in_this_method": true, "net_moment_μB_per_formula_unit": 0.0, "site_moments_μB": {"U": [1.34, -1.34], "Se1": [0.04, -0.04], "Se2": [0.03, -0.03], "Se3": [0.04, -0.04]}, "with_spin_orbit": {"sizes_of_spin_moments_μB": {"U": 1.22}}, "without_it_on_the_same_k_points": {"sizes_of_spin_moments_μB": {"U": 1.34}}, "list_of_orders": [{"order": "the ground state's order (spins opposed in all of the U–U pairs at 7.35 Å and none at 7.59 Å)", "energy_meV_per_magnetic_atom": -8.0}, {"order": "spins opposed in all of the U–U pairs at 7.35 Å and all at 7.59 Å", "energy_meV_per_magnetic_atom": -7.9}, {"order": "spins opposed in none of the U–U pairs at 7.35 Å and half at 7.59 Å", "energy_meV_per_magnetic_atom": -4.9}, {"order": "spins opposed in all of the U–U pairs at 7.35 Å and half at 7.59 Å", "energy_meV_per_magnetic_atom": -2.3}, {"order": "parallel spins", "energy_meV_per_magnetic_atom": 0}]}, "ground_state": {"method": "r²SCAN+rVV10", "program": "dft", "energy_above_hull_meV_per_atom": 6}, "notes_on_the_results": {"notes": ["By their coarse meshes of k-points, the list's energies can be several meV off.", "Spins are opposed in all of the U–U pairs at 7.35 Å and in none at 7.59 Å. The spins form alternating (100) layers, 6.1 Å apart. With its spins parallel, the net moment is 1.00 μB per formula unit, which counts the spin outside the spheres too.", "This is the lowest state found from seven collinear starts. The list's distances and energies, per U, are from rougher runs with fewer k-points, on the structure relaxed from parallel spins. With the full k-points, and relaxed only where that promised a gain, this state lies 8.0 meV per U below parallel spins. Relaxing this order promised next to no gain, so its structure is the one to which the parallel start relaxed. The list leaves out further states, from −2.2 up.", "The ground state's band edges weren't searched for again with spin–orbit coupling, so its gap with that may be too wide."]}}